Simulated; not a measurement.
{"material": "amorphous SiO₂/largely crystalline HfO₂ with an oxide layer of 75% V and 25% Nb", "family": "dipole layers between amorphous silica and largely crystalline hafnia", "design": {"dopant": "V", "codopant": "Nb", "share": 25}, "added_cations_1e14_per_cm2": {"Nb": 1.81, "V": 5.44}, "method": "Learned potentials made this structure. NEP89 quenched the two films, and PET-MAD relaxed them, and then, with every mass set to 25 u, melted the middle of the stack at 5000 K, held it at 3200 K for 4.5 ps, cooled it to 1400 K in 9 ps and then to 100 K, and relaxed it. r²SCAN at 500 eV (PAW, Γ point, dipole correction) then relaxed it for up to 12 steps, towards 0.12 eV/Å. Atoms tagged 0 stayed where the potentials put them, and those tagged 2 moved as one body. The undoped stacks' and crystalline oxides' values were calculated beforehand in the DFT code, with the same PAW files. A threshold shift is the vacuum step of a blank, which is the same stack with a layer of HfO₂, less this stack's.", "check_against_measurements": "This method missed its check: for six elements, differences between mean shifts were 0.32 V off, where 0.25 was allowed and predicting no change gives 0.44. That supports a large change's direction, and not its size. The other quantities are unchecked. No measured shift was compared for Nb. No measured shift was compared for V.", "limits": "There is no silicon channel, gate metal or fixed charge, and the layer was put at the interface by hand. The potentials have no explicit long-range electrostatics. PET-MAD's energies favour large dipoles more than r²SCAN's do, so it probably exaggerates differences between layers. The slab's free faces can set its gap. The melt's height is fixed by an assumed volume for each oxide, which the added thickness mostly repeats.", "note": "This is one small glass. Its step scatters from glass to glass by 0.6 to 1.2 V, depending on the layer, so only the mean of many is a prediction. A state's shares are as the DFT code divides it among the atoms, and another division would give other shares.", "zero_of_the_shifts": "The blank only adds HfO₂ to HfO₂, which should shift nothing, yet its vacuum step lies 0.26 ± 0.05 V from that of the stack with no layer, for an unknown cause. So the zero of these shifts is unsure by about that much, and those from the blank were mostly more negative than the measured ones.", "threshold_shift_of_all_cells_V": {"mean": -0.271, "standard_error": 0.072, "cells": 125, "mean_from_the_stack_with_no_layer": -0.012}, "r2SCAN": {"vacuum_step_hafnia_less_silica_eV": -1.501, "slab_gap_eV": 1.624, "highest_filled_state_shares": {"O": 0.95, "Si": 0.02, "Hf": 0.02, "V": 0.0, "Nb": 0.01}, "lowest_empty_state_shares": {"O": 0.26, "Si": 0.0, "Hf": 0.04, "V": 0.7, "Nb": 0.0}, "threshold_shift_V": 0.535, "largest_force_left_eV_per_angstrom": 0.097, "dopants": {"Nb": {"effective_coordination_number": 4.1, "oxygen_bond_angstrom": 1.89, "share_of_its_oxygens_on_Si": 0.4, "share_of_its_oxygens_on_Hf": 0.5}, "V": {"effective_coordination_number": 3.81, "oxygen_bond_angstrom": 1.728, "share_of_its_oxygens_on_Si": 0.23, "share_of_its_oxygens_on_Hf": 0.65}}, "Si_O_Si_bridges": 41, "oxygens_on_one_Si": 14, "O_O_bonds": 0}, "HSE06_on_that_structure": {"vacuum_step_hafnia_less_silica_eV": -1.6, "slab_gap_eV": 2.762}, "structure_from_the_learned_potentials": {"cell_angstrom": [10.5, 10.5, 30.0], "elements": "O Si Si Si O O O Si O O O O O O O Si O O Si Si O O Si O O Si O O Si O Si O Si O Si O O O Si O O O O O Si Si O O O Si O O O O Si O O Si O O O O O Si O Si O Si Si Si O O O O Hf O O O Hf Hf O Hf O Hf Hf O O Hf O O O O Hf O O O O Hf Hf O O O Hf O O Hf O O O O Hf O Hf Hf O O Hf Hf Hf O O O O O O O O O Hf O O Hf Hf Hf Hf O O O O Hf O O O O V Nb O O O O O O O V O O O O O V O O O V Nb V V O O O O O", "tags": "0001010110010101001110110111000101111000000100001001010101111010110001011212121111122222121211121222222211212221121212112122121111212212112221111111111111111111111111111111", "positions_angstrom": [[7.743, 0.365, 5.592], [9.655, 6.299, 8.211], [7.18, 1.645, 6.467], [7.472, 5.048, 12.747], [1.966, 5.513, 5.794], [2.751, 4.135, 9.66], [10.245, 7.582, 7.426], [1.995, 9.318, 10.347], [0.655, 8.471, 10.789], [6.762, 8.245, 5.397], [7.498, 1.3, 8.045], [7.694, 2.302, 15.133], [8.402, 5.485, 7.56], [5.891, 9.089, 12.135], [0.429, 5.288, 8.132], [10.154, 8.534, 12.118], [3.124, 0.401, 6.818], [3.268, 7.054, 7.556], [9.885, 5.828, 11.231], [1.976, 4.116, 11.058], [6.837, 3.531, 12.582], [9.973, 4.476, 5.84], [5.292, 6.024, 11.124], [4.416, 6.874, 12.253], [5.882, 6.712, 7.385], [4.226, 2.685, 17.128], [6.824, 6.119, 11.688], [7.218, 9.925, 10.079], [1.796, 0.036, 7.688], [5.55, 1.588, 6.268], [4.544, 6.226, 8.143], [0.889, 5.305, 11.124], [3.195, 3.532, 8.235], [9.334, 6.398, 9.806], [1.527, 3.265, 16.238], [7.35, 5.458, 14.273], [2.932, 4.262, 12.37], [1.057, 1.199, 8.583], [6.973, 10.341, 8.594], [4.412, 6.795, 5.258], [4.245, 4.676, 7.76], [9.366, 8.758, 5.406], [4.045, 2.17, 8.343], [5.246, 1.51, 16.67], [7.913, 9.271, 5.986], [8.308, 4.665, 6.163], [7.144, 5.593, 5.359], [2.264, 9.379, 8.734], [4.54, 1.888, 12.325], [2.872, 6.86, 5.978], [5.365, 10.351, 8.236], [4.887, 6.608, 9.683], [7.734, 9.245, 7.635], [1.594, 0.282, 10.912], [6.051, 6.814, 5.773], [1.184, 2.737, 11.009], [7.751, 3.126, 6.137], [7.251, 9.859, 11.686], [7.178, 2.855, 9.981], [1.881, 7.014, 14.035], [1.881, 9.194, 15.703], [1.903, 3.441, 7.223], [3.405, 8.867, 10.978], [0.908, 4.65, 6.7], [2.793, 2.29, 16.486], [4.357, 8.554, 12.258], [0.64, 10.018, 6.717], [0.274, 8.526, 6.226], [4.538, 0.976, 7.385], [0.724, 1.432, 10.191], [1.712, 7.989, 5.588], [8.682, 9.203, 12.028], [3.112, 5.83, 19.214], [2.205, 5.815, 22.921], [10.152, 2.289, 20.446], [10.178, 2.32, 22.714], [5.018, 4.442, 11.015], [2.206, 9.316, 22.924], [4.952, 2.43, 20.61], [2.301, 4.04, 19.469], [7.334, 4.181, 17.196], [7.34, 4.272, 19.236], [5.754, 9.677, 18.918], [3.672, 9.314, 24.321], [6.336, 0.571, 23.219], [7.451, 2.323, 22.922], [4.924, 5.821, 22.737], [6.336, 7.569, 23.22], [4.825, 4.119, 14.072], [4.967, 0.568, 24.694], [3.042, 9.472, 19.102], [7.782, 4.071, 24.738], [9.764, 9.234, 20.594], [0.78, 7.617, 21.096], [3.686, 4.038, 20.937], [7.449, 9.321, 22.924], [6.503, 2.358, 19.251], [3.672, 2.314, 24.321], [8.928, 2.32, 24.302], [10.221, 7.57, 24.669], [7.78, 0.572, 24.737], [10.177, 5.819, 22.714], [3.67, 5.815, 24.319], [4.923, 9.32, 22.738], [7.933, 0.975, 17.309], [7.216, 0.415, 19.169], [2.524, 7.564, 24.737], [3.511, 7.658, 20.752], [2.524, 4.065, 24.737], [4.967, 7.566, 24.694], [1.092, 0.565, 23.202], [0.485, 5.819, 19.484], [3.148, 5.479, 14.171], [1.092, 4.064, 23.199], [8.846, 0.6, 20.456], [2.523, 0.564, 24.742], [8.907, 2.935, 16.672], [8.928, 5.818, 24.302], [6.042, 5.376, 15.865], [1.339, 4.223, 17.612], [10.222, 4.066, 24.67], [3.875, 2.738, 18.766], [10.219, 0.569, 24.67], [4.967, 4.068, 24.695], [5.967, 7.648, 21.109], [4.924, 2.321, 22.738], [8.811, 7.317, 20.939], [9.458, 7.596, 16.835], [2.006, 7.621, 19.37], [0.956, 3.779, 21.005], [2.206, 2.313, 22.923], [4.736, 5.935, 20.606], [1.091, 7.566, 23.199], [8.927, 9.319, 24.302], [4.781, 9.269, 20.578], [7.45, 5.82, 22.922], [9.742, 4.819, 16.227], [6.194, 4.053, 21.105], [7.782, 7.569, 24.736], [6.336, 4.07, 23.22], [10.177, 9.319, 22.714], [3.37, 0.761, 20.699], [6.028, 0.564, 21.072], [1.326, 1.826, 19.145], [8.121, 7.553, 17.83], [0.001, 5.909, 17.494], [4.487, 6.399, 15.257], [8.682, 6.06, 18.601], [6.821, 7.111, 16.876], [0.212, 2.368, 16.068], [7.336, 0.912, 12.158], [9.788, 6.964, 12.36], [8.893, 4.54, 20.762], [9.802, 5.992, 20.873], [9.626, 1.527, 10.506], [3.601, 9.128, 13.554], [8.328, 8.971, 18.981], [0.484, 9.246, 13.306], [6.718, 10.205, 15.068], [1.994, 0.311, 19.749], [8.918, 4.607, 11.913], [9.216, 2.966, 18.79], [4.715, 4.143, 16.737], [1.961, 8.722, 14.205], [8.098, 2.443, 11.329], [4.831, 3.434, 12.488], [6.789, 1.048, 15.903], [5.966, 5.658, 19.111], [0.679, 9.376, 19.237], [1.897, 4.32, 15.086], [0.775, 0.465, 21.115], [1.45, 7.04, 17.434]]}, "structure_after_r2SCAN": {"cell_angstrom": [10.5, 10.5, 30.0], "elements": "O Si Si Si O O O Si O O O O O O O Si O O Si Si O O Si O O Si O O Si O Si O Si O Si O O O Si O O O O O Si Si O O O Si O O O O Si O O Si O O O O O Si O Si O Si Si Si O O O O Hf O O O Hf Hf O Hf O Hf Hf O O Hf O O O O Hf O O O O Hf Hf O O O Hf O O Hf O O O O Hf O Hf Hf O O Hf Hf Hf O O O O O O O O O Hf O O Hf Hf Hf Hf O O O O Hf O O O O V Nb O O O O O O O V O O O O O V O O O V Nb V V O O O O O", "tags": "0001010110010101001110110111000101111000000100001001010101111010110001011212121111122222121211121222222211212221121212112122121111212212112221111111111111111111111111111111", "positions_angstrom": [[7.743, 0.365, 5.592], [9.655, 6.299, 8.211], [7.18, 1.645, 6.467], [7.49, 4.982, 12.707], [1.966, 5.513, 5.794], [2.741, 4.121, 9.656], [10.245, 7.582, 7.426], [1.969, 9.277, 10.34], [0.641, 8.401, 10.766], [6.762, 8.245, 5.397], [7.498, 1.3, 8.045], [7.779, 1.876, 14.92], [8.402, 5.485, 7.56], [5.869, 9.018, 12.091], [0.429, 5.288, 8.132], [10.158, 8.457, 12.106], [3.124, 0.401, 6.818], [3.268, 7.054, 7.556], [9.888, 5.781, 11.218], [1.975, 4.069, 11.053], [6.835, 3.48, 12.537], [9.973, 4.476, 5.84], [5.296, 5.991, 11.106], [4.417, 6.805, 12.261], [5.882, 6.712, 7.385], [4.332, 2.18, 16.901], [6.824, 6.074, 11.681], [7.221, 9.911, 10.076], [1.796, 0.036, 7.688], [5.55, 1.588, 6.268], [4.544, 6.226, 8.143], [0.888, 5.253, 11.115], [3.195, 3.532, 8.235], [9.335, 6.383, 9.808], [1.636, 2.872, 15.993], [7.388, 5.342, 14.244], [2.97, 4.217, 12.331], [1.057, 1.199, 8.583], [6.973, 10.341, 8.594], [4.412, 6.795, 5.258], [4.245, 4.676, 7.76], [9.366, 8.758, 5.406], [4.045, 2.17, 8.343], [5.337, 0.986, 16.444], [7.913, 9.271, 5.986], [8.308, 4.665, 6.163], [7.144, 5.593, 5.359], [2.264, 9.379, 8.734], [4.571, 1.847, 12.229], [2.872, 6.86, 5.978], [5.365, 10.351, 8.236], [4.878, 6.609, 9.686], [7.734, 9.245, 7.635], [1.536, 0.224, 10.914], [6.051, 6.814, 5.773], [1.199, 2.682, 11.019], [7.751, 3.126, 6.137], [7.248, 9.782, 11.68], [7.09, 2.68, 10.016], [1.909, 6.896, 14.093], [1.866, 9.093, 15.726], [1.903, 3.441, 7.223], [3.364, 8.808, 10.992], [0.908, 4.65, 6.7], [2.909, 1.892, 16.182], [4.339, 8.485, 12.247], [0.64, 10.018, 6.717], [0.274, 8.526, 6.226], [4.538, 0.976, 7.385], [0.706, 1.398, 10.188], [1.712, 7.989, 5.588], [8.685, 9.113, 11.992], [3.256, 5.367, 18.973], [2.338, 5.362, 22.671], [10.301, 1.825, 20.2], [10.311, 1.867, 22.465], [5.042, 4.404, 10.951], [2.339, 8.862, 22.674], [5.087, 1.972, 20.358], [2.437, 3.593, 19.234], [7.498, 3.784, 16.973], [7.483, 3.83, 19.006], [5.941, 9.218, 18.681], [3.804, 8.861, 24.072], [6.469, 0.118, 22.97], [7.584, 1.869, 22.672], [5.056, 5.367, 22.487], [6.469, 7.116, 22.97], [4.894, 4.069, 14.014], [5.099, 0.115, 24.444], [3.214, 9.026, 18.836], [7.915, 3.618, 24.488], [9.936, 8.807, 20.37], [0.923, 7.168, 20.837], [3.828, 3.57, 20.688], [7.581, 8.868, 22.675], [6.626, 1.919, 19.002], [3.804, 1.861, 24.072], [9.061, 1.866, 24.052], [10.353, 7.117, 24.419], [7.913, 0.119, 24.487], [10.31, 5.366, 22.464], [3.803, 5.361, 24.069], [5.056, 8.867, 22.488], [8.053, 0.52, 17.065], [7.371, -0.015, 18.949], [2.656, 7.111, 24.488], [3.656, 7.207, 20.493], [2.656, 3.611, 24.487], [5.1, 7.113, 24.445], [1.224, 0.112, 22.952], [0.639, 5.388, 19.238], [3.186, 5.364, 14.192], [1.224, 3.611, 22.95], [8.992, 0.165, 20.241], [2.656, 0.111, 24.492], [9.011, 2.492, 16.446], [9.061, 5.365, 24.052], [6.063, 5.047, 15.808], [1.436, 3.747, 17.414], [10.355, 3.613, 24.42], [3.96, 2.192, 18.535], [10.352, 0.116, 24.42], [5.1, 3.615, 24.446], [6.108, 7.187, 20.85], [5.057, 1.868, 22.489], [8.962, 6.897, 20.727], [9.589, 7.155, 16.588], [2.167, 7.174, 19.102], [1.086, 3.334, 20.75], [2.339, 1.86, 22.674], [4.878, 5.482, 20.35], [1.224, 7.112, 22.95], [9.06, 8.866, 24.052], [4.925, 8.82, 20.315], [7.583, 5.367, 22.673], [9.85, 4.394, 16.012], [6.332, 3.609, 20.854], [7.914, 7.116, 24.486], [6.469, 3.617, 22.97], [10.309, 8.866, 22.465], [3.503, 0.283, 20.488], [6.166, 0.116, 20.821], [1.443, 1.344, 18.887], [8.29, 7.158, 17.636], [0.128, 5.472, 17.253], [4.464, 6.127, 15.452], [8.839, 5.656, 18.408], [6.93, 6.796, 16.768], [0.316, 1.99, 15.765], [7.344, 0.813, 12.203], [9.806, 6.89, 12.376], [9.034, 4.107, 20.527], [9.938, 5.562, 20.616], [9.608, 1.499, 10.478], [3.592, 9.019, 13.569], [8.528, 8.563, 18.77], [0.507, 9.142, 13.299], [6.883, 9.774, 14.793], [2.15, -0.151, 19.492], [8.913, 4.564, 11.863], [9.33, 2.499, 18.553], [4.886, 3.631, 16.598], [1.957, 8.61, 14.232], [8.07, 2.34, 11.339], [4.842, 3.394, 12.412], [6.902, 0.594, 15.67], [6.074, 5.182, 18.824], [0.856, 8.948, 18.997], [1.99, 4.044, 14.948], [0.924, 0.007, 20.869], [1.598, 6.584, 17.178]]}, "run_times": ["melt and quench of 2 cells with the learned potential PET-MAD, 64 runs (172 atoms): 3,737 to 7,446 s each on 4 vCPUs (AMD EPYC, Intel Xeon).", "r²SCAN relaxation, 128 runs (172 atoms): 113 to 1,363 s each on 16 vCPUs (AMD EPYC, Intel Xeon).", "HSE06 single point, 4 runs (172 atoms): 660 to 1,230 s each on 16 vCPUs (AMD EPYC, Intel Xeon)."]}